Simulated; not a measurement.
{"series": "Hf through sheets with a six-atom hole (one ring) whose 6 rim atoms each carry one H", "what_changes": "the sheet", "about": "These values are gathered from the members' own records, and the series may have further members that aren't given here. A pair of members is compared in the methods that have both. The methods disagree on it if two put it in opposite orders, each by more than any stated margin, and it's otherwise too close to tell if one is within that margin. Signs are counted likewise. A percentage is null where the mean size is within the margin. Agreement between methods doesn't show that they're right.", "quantities": [{"quantity": "the barrier for one neutral atom to pass through, from where it lands on the upper face (0 where it falls into the opening; a low one can hide a deep trap, as it leaves out the energy to get away), in eV", "methods_and_checks": ["Plane-wave PAW DFT in our DFT code, on a neutral, free-standing sheet. r²SCAN+rVV10 (in TaS₂ and NbS₂, rev-vdW-DF2) relaxed the minima and paths, which the learned potential PET-MAD-S 1.6 proposed, and the other functionals are single points at its structures. The barriers are unchecked, as we found no measured one for a metal's passage through a known opening. Against related measurements, mostly on supported sheets or bulk crystals, r²SCAN+rVV10 missed two of our marks. Taking a top under the free atom's energy plus 0.3 eV as passable, it gave 4 of 5 reported outcomes (3 of them inferred with DFT's help), but not the only one that was blocked, Au at bilayer silica. For K on graphene it gave a binding 46% (0.46 eV) stronger, and a height just over 7% lower, than those on graphite, against marks of 25% and 7%. It met our marks on 6 bond lengths in graphene's holes (1.2% off on average; 4 are EXAFS fits of N-doped carbon powders) and on adatoms' sites and magnetism (5 of 6 right, but not Co's site). The search can miss a lower path or minimum. A second one, with other random starts and twice the effort, moved 5 of 58 random cases' barriers by over 0.1 eV: one down by 0.4 eV (53%), and four up by 8 to 14%. Another learned potential led DFT to a barrier over 0.1 eV lower in 2 of 27 (by 4 to 5%), and to such a deeper minimum in 1 of 28 (by 7% of its binding). Cells about twice as large moved 10 barriers by 0.05 eV on average (1.5% of their mean, but 45% of the smallest), and their binding energies by up to 7%, though the cases that depend most on the k-mesh weren't among them. In 4 cases VASP, on the same structures, differed by up to 0.02 eV in the barrier (at most 8%) and up to 0.13 eV in the binding energy (29% of that one)."], "members": [{"member": "graphene", "note": "A trap lies on the path, out of which the atom has to climb about 2.2 eV in r²SCAN+rVV10, more than the barrier from above.", "r²SCAN+rVV10": 0.71, "HSE06+rVV10": 0.95, "rev-vdW-DF2": 0.78, "RPBE": 0.81}, {"member": "monolayer h-BN", "note": "A trap lies on the path, out of which the atom has to climb about 1.1 eV in r²SCAN+rVV10, more than the barrier from above. In r²SCAN+rVV10 the cell's moment is 0 μB at the upper landing and 2 at the top, so the barrier assumes that the spin changes freely on the way.", "r²SCAN+rVV10": 0.32, "HSE06+rVV10": 0.44, "rev-vdW-DF2": 0.38, "RPBE": 0.3}], "agreement": {"margin": 0.1, "all methods": {"on_each_member's_sign": {"agree": 2, "disagree": 0}, "on_each_pair's_order": {"agree": 1, "disagree": 0}}, "HSE06+rVV10 against r²SCAN+rVV10": {"on_each_member's_sign": {"agree": 2, "disagree": 0}, "on_each_pair's_order": {"agree": 1, "disagree": 0}, "mean_difference": 0.18, "mean_absolute_difference_as_percent_of_the_mean_size": 35.0, "mean_absolute_difference_in_changes_between_members_as_percent_of_their_mean_size": 30.8}, "rev-vdW-DF2 against r²SCAN+rVV10": {"on_each_member's_sign": {"agree": 2, "disagree": 0}, "on_each_pair's_order": {"agree": 1, "disagree": 0}, "mean_difference": 0.065, "mean_absolute_difference_as_percent_of_the_mean_size": 12.6, "mean_absolute_difference_in_changes_between_members_as_percent_of_their_mean_size": 2.6}, "RPBE against r²SCAN+rVV10": {"on_each_member's_sign": {"agree": 2, "disagree": 0}, "on_each_pair's_order": {"agree": 1, "disagree": 0}, "mean_difference": 0.04, "mean_absolute_difference_as_percent_of_the_mean_size": 11.7, "mean_absolute_difference_in_changes_between_members_as_percent_of_their_mean_size": 30.8}}}, {"quantity": "the atom's binding energy in the deepest minimum that was found at the opening with the sheet's atoms in their places, from the free atom (positive where it binds), in eV", "methods_and_checks": ["Plane-wave PAW DFT in our DFT code, on a neutral, free-standing sheet. r²SCAN+rVV10 (in TaS₂ and NbS₂, rev-vdW-DF2) relaxed the minima and paths, which the learned potential PET-MAD-S 1.6 proposed, and the other functionals are single points at its structures. The barriers are unchecked, as we found no measured one for a metal's passage through a known opening. Against related measurements, mostly on supported sheets or bulk crystals, r²SCAN+rVV10 missed two of our marks. Taking a top under the free atom's energy plus 0.3 eV as passable, it gave 4 of 5 reported outcomes (3 of them inferred with DFT's help), but not the only one that was blocked, Au at bilayer silica. For K on graphene it gave a binding 46% (0.46 eV) stronger, and a height just over 7% lower, than those on graphite, against marks of 25% and 7%. It met our marks on 6 bond lengths in graphene's holes (1.2% off on average; 4 are EXAFS fits of N-doped carbon powders) and on adatoms' sites and magnetism (5 of 6 right, but not Co's site). The search can miss a lower path or minimum. A second one, with other random starts and twice the effort, moved 5 of 58 random cases' barriers by over 0.1 eV: one down by 0.4 eV (53%), and four up by 8 to 14%. Another learned potential led DFT to a barrier over 0.1 eV lower in 2 of 27 (by 4 to 5%), and to such a deeper minimum in 1 of 28 (by 7% of its binding). Cells about twice as large moved 10 barriers by 0.05 eV on average (1.5% of their mean, but 45% of the smallest), and their binding energies by up to 7%, though the cases that depend most on the k-mesh weren't among them. In 4 cases VASP, on the same structures, differed by up to 0.02 eV in the barrier (at most 8%) and up to 0.13 eV in the binding energy (29% of that one)."], "members": [{"member": "graphene", "note": "In r²SCAN+rVV10 a minimum with an atom of the sheet out of its place lies 1.53 eV deeper.", "r²SCAN+rVV10": 2.24, "HSE06+rVV10": 2.16, "rev-vdW-DF2": 2.19, "RPBE": 1.54}, {"member": "monolayer h-BN", "note": "In r²SCAN+rVV10 a minimum with an atom of the sheet out of its place lies 0.77 eV deeper.", "r²SCAN+rVV10": 1.22, "HSE06+rVV10": 1.1, "rev-vdW-DF2": 1.14, "RPBE": 0.51}], "agreement": {"margin": 0.1, "all methods": {"on_each_member's_sign": {"agree": 2, "disagree": 0}, "on_each_pair's_order": {"agree": 1, "disagree": 0}}, "HSE06+rVV10 against r²SCAN+rVV10": {"on_each_member's_sign": {"agree": 2, "disagree": 0}, "on_each_pair's_order": {"agree": 1, "disagree": 0}, "mean_difference": -0.1, "mean_absolute_difference_as_percent_of_the_mean_size": 5.8, "mean_absolute_difference_in_changes_between_members_as_percent_of_their_mean_size": 3.9}, "rev-vdW-DF2 against r²SCAN+rVV10": {"on_each_member's_sign": {"agree": 2, "disagree": 0}, "on_each_pair's_order": {"agree": 1, "disagree": 0}, "mean_difference": -0.065, "mean_absolute_difference_as_percent_of_the_mean_size": 3.8, "mean_absolute_difference_in_changes_between_members_as_percent_of_their_mean_size": 2.9}, "RPBE against r²SCAN+rVV10": {"on_each_member's_sign": {"agree": 2, "disagree": 0}, "on_each_pair's_order": {"agree": 1, "disagree": 0}, "mean_difference": -0.705, "mean_absolute_difference_as_percent_of_the_mean_size": 40.8, "mean_absolute_difference_in_changes_between_members_as_percent_of_their_mean_size": 1.0}}}]}